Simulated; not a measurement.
{"formula": "Cu3AsSe4", "space_group": "I-42m", "property": "lattice thermal conductivity", "of": {"temperature_K": 600}, "method": {"name": "the phonons' Boltzmann equation with three-phonon, four-phonon and isotope scattering but none by electrons, and wave-like tunnelling between branches, on forces from r²SCAN", "program": "The DFT code, phono3py 4.13 and FourPhonon 1.3, with our own scripts for the force constants", "known_error": "In our tests near 300 K, some in PBEsol, crystals that were too anharmonic for this method or had imaginary modes came out at 0.3 to 4 times the measured value."}, "notes": ["The crystal is taken as perfectly ordered, and any mixing of its elements on one kind of site, as in a solid solution, would usually lower the conductivity, and greatly if their masses differ widely.", "In r²SCAN the crystal has no gap, or one of under 0.1 eV. Heat that electrons carry, which is most of a good metal's, is left out, and so is their scattering of phonons. In our test, InAs, InSb and black phosphorus, whose calculated gaps are under 0.1 eV, came within 13% of their measured conductivities. Cu, TiC and θ-TaN came within 15% of the lattice's part in published calculations that have that scattering, but W was 4 times as high. Al was about 2 to 3.5 times as high as published even without it. TiN, HfN, TaC and NbC, which were checked for their high values, were 4 to 9 times as high as published lattice parts.", "The supercells' electrons are smeared by 0.2 eV, which weakens any anomaly that comes from the Fermi surface.", "Wavevectors q are in the reciprocal axes of the conventional cell.", "The remaining notes are on the crystal's structure and ground state.", "r²SCAN puts Cu's and Ag's filled d levels too high, so such a compound's gap is typically 0.6 to 1.1 eV too narrow, and can close."], "caution": "Some of these results are doubtful; see the notes after them.", "values": {"conductivity_W_per_m_K": null}, "structure": {"cell": {"a": 5.567, "c": 11.045}, "sites": [["Cu", "2a", 0, 0, 0], ["Cu", "4d", 0, 0.5, 0.25], ["As", "2b", 0, 0, 0.5], ["Se", "8i", 0.2463, 0.2463, 0.1289]], "relaxed_in": "r²SCAN", "starting_structure": "a calculated one from the Materials Project"}, "ground_state": {"method": "r²SCAN", "program": "dft", "energy_above_hull_meV_per_atom": 0, "magnetic_order": "none"}, "notes_on_the_results": {"notes": ["The conductivity isn't settled, since in displacements as large as thermal motion's at 600 K the cubic forces are 35.4% of the harmonic ones, and we trust force constants of the lattice at rest only up to 30%. Its phonons' widths are on average 7.5% of their frequencies. The fitted force constants give no imaginary phonon.", "The solution itself came to 1.93 W/(m K), as a mean over directions. That and the figures below may be far off, and count as no values. In our tests, crystals that were too anharmonic mostly came out at 0.4 to 0.9 times their measured conductivities, but CuI at 4 times. The force constants were fitted to the forces in 140 randomly displaced supercells, without the long-range forces of Born charges, which need a gap.", "By direction, the solution came to 2.06 W/(m K) in the plane of a and b, and 1.69 along c.", "The heat capacity is 1.91 MJ/(m³ K). In displacements as large as classical thermal motion's, the cubic forces are 35% of the harmonic ones. The strongest bonds set that figure, which says little of a loosely held atom. Over all the modes, most of which carry little heat, the phonons' widths are on average 7.5% of their frequencies, and would be 4.8% without four-phonon scattering. Four-phonon collisions make 23% of the scattering of those that carry the heat.", "Half of the heat is carried by phonons below 35 cm⁻¹, and nine tenths below 87, in a spectrum that reaches 229. Half is carried by free paths of over 30 nm, in modes that hold 0.53% of the heat capacity. Half is carried by phonons that are faster than 2.2 km/s, and half by those that live longer than 12 ps. These medians follow whichever modes still carry the heat, so more scattering can raise them.", "By frequency, in steps of 20 cm⁻¹ from zero, the shares of the heat are 18, 41, 21, 8, 7 and 4%, with 2% above 120. By branch, counted from the lowest at each wavevector, the first 6 carry 29, 20, 30, 1, 2 and 3%, and the other 18 together 15%.", "These are the 8 modes with the largest shares of the heat on this mesh of 1,210 wavevectors, each with its number of equivalent wavevectors, its frequency, speed and lifetime, and their joint share: branch 3 at q = (1/11, 0, 0), ×4, 22 cm⁻¹, 4.0 km/s, 71 ps, 9.1%; branch 3 at q = (0, 0, 1/5), ×2, 24 cm⁻¹, 3.9 km/s, 66 ps, 4.7%; branch 3 at q = (1/11, 0, 1/5), ×8, 35 cm⁻¹, 4.1 km/s, 18 ps, 4.6%; branch 1 at q = (1/11, 0, 1/5), ×8, 13 cm⁻¹, 1.6 km/s, 76 ps, 3.0%; branch 3 at q = (1/11, 1/11, 1/5), ×8, 43 cm⁻¹, 4.2 km/s, 12 ps, 2.9%; branch 1 at q = (1/11, 0, 0), ×4, 13 cm⁻¹, 2.4 km/s, 55 ps, 2.5%; branch 2 at q = (1/11, 0, 0), ×4, 13 cm⁻¹, 2.4 km/s, 50 ps, 2.2%; branch 3 at q = (1/11, 1/11, 0), ×4, 33 cm⁻¹, 4.2 km/s, 17 ps, 2.1%. The modes nearest Γ also stand for the longer waves that the mesh misses, so their shares, and those of the lowest frequencies, depend on the mesh. The four-phonon rates are sampled at random, so the lifetime and share of a mode that is scattered mostly that way can be far off.", "It would be 31% higher without four-phonon scattering, the same with one isotope of each element, and 1% lower by relaxation times, which treat every collision as resisting the flow. Tunnelling between modes gives 9% of it, or 0.17 W/(m K), which is left out of the shares of the heat above. Tunnelling isn't calculated again for any figure in grains, with one isotope or without four-phonon scattering. Our own correction for the longest sound waves, which phono3py's mesh samples poorly, gives 14% of the conductivity. In grains of 100 nm, whose walls scatter every phonon, it is 1.35 W/(m K), or 70% as much.", "At 600 K its phonons are strongly damped. Heat then also shifts their frequencies, which is left out, and can change the value by a third or more.", "A separate calculation of its harmonic spectrum, by frozen waves, found no imaginary mode at its own wavevectors.", "The remaining notes are on the crystal's structure and ground state.", "Learned potentials relaxed some other structures of this formula and put them higher, and DFT didn't calculate them, so one may still be lower."]}, "run_times": {"this_property": ["Drawing of randomly displaced supercells: 1 s on 4 vCPUs (AMD EPYC).", "r²SCAN single point, 144 runs: from 21 s (24 atoms, 48 k-points) to 2.4 min (40 atoms, 60 k-points) on 16 vCPUs (AMD EPYC), summing to 2.0 h.", "phono3py and FourPhonon, phonon Boltzmann transport with three-phonon scattering and randomly sampled four-phonon processes, after a fit of force constants to given forces (8 atoms, 1,210 three-phonon q-points): 3.3 min on 16 vCPUs (AMD EPYC).", "Together these used 33 vCPU-hours."]}}